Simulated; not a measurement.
{"formula": "BiSnSbO6", "space_group": "P-31c", "property": "Bader charges", "method": {"name": "r²SCAN, with Bader's analysis of the density", "program": "our DFT code", "known_error": "In our tests on over 100 crystals, our DFT code's and VASP's mean charges of an element differed by 0.01 e in the median, and by about 0.3 e at most, in perchlorates, where our DFT code's match a calculation with all the electrons."}, "notes": ["A Bader charge is not an oxidation state: in a salt it's usually smaller, and in an alloy it also counts how the atoms share the space.", "Our own script averages the atoms' charges, and gives any maximum of the density on a bond between two like atoms of a non-metal or metalloid to those atoms.", "The values leave out spin–orbit coupling.", "The remaining notes are on the crystal's structure and ground state.", "With spin–orbit coupling a gap in r²SCAN is usually too narrow, so it needn't be nearer the real one than the gap without."], "values": {"mean_charges_e": {"Bi": 2.11, "Sn": 2.56, "Sb": 3.04, "O": -1.29}, "mean_basin_volumes_Å3": {"Bi": 18.1, "Sn": 10.0, "Sb": 9.0, "O": 14.4}}, "structure": {"cell": {"a": 5.359, "c": 9.925}, "sites": [["Bi", "2b", 0, 0, 0], ["Sn", "2c", "1/3", "2/3", 0.25], ["Sb", "2d", "2/3", "1/3", 0.25], ["O", "12i", 0.0104, 0.3699, 0.6395]], "relaxed_in": "r²SCAN", "starting_structure": "a calculated one from the Alexandria database"}, "ground_state": {"method": "r²SCAN", "program": "our DFT code", "energy_above_hull_meV_per_atom": 29, "magnetic_order": "none"}, "notes_on_the_results": {"notes": ["The remaining notes are on the crystal's structure and ground state.", "Without spin–orbit coupling, a wide gap in r²SCAN of an oxide of Bi is typically within about 10% of the measured edge of absorption."]}, "run_times": {"this_property": ["Our DFT code, r²SCAN single point with Bader charges (18 atoms, 196 k-points): 21 s on 4 vCPUs (AMD EPYC)."]}}